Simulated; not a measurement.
{"formula": "Ra2BiNbO6", "space_group": "R-3", "property": "spin–orbit splittings at the band edges", "method": {"name": "r²SCAN with spin–orbit coupling", "program": "dft", "known_error": "In our tests on 11 semiconductors with no atom heavier than tellurium, r²SCAN's split-off energies were typically 5% under the measured ones (in Carrier and Wei, arXiv:cond-mat/0403409), while its gaps are usually too narrow, and its spin splittings have had only one test against measurement (Sakano et al., arXiv:1205.3005)."}, "notes": ["The bands, and so the gap, were made self-consistent with spin–orbit coupling, with no atom moved.", "The crystal has an inversion, which with time reversal keeps every level twofold, so no band's spins are split.", "Coordinates of k are in the reciprocal axes of the conventional cell.", "The remaining notes are on the crystal's structure and ground state.", "Nearly all the compounds of Ra from which the hull is built are copies of like elements' compounds, so a missing competing phase is likelier than usual.", "With spin–orbit coupling a gap in r²SCAN is usually too narrow, so it needn't be nearer the real one than the gap without."], "values": {"r²SCAN_gap_without_the_coupling_eV": 2.61, "r²SCAN_gap_with_the_coupling_eV": 2.18, "valence_top_at": "zone-boundary point k = (0, 0, 1.5)", "conduction_bottom_at": "zone-boundary point k = (0.5, 0, 0.5)", "valence_spin_splitting_meV": 0, "valence_spin_splitting_coefficient_α_eV_Å": 0, "conduction_spin_splitting_meV": 0, "conduction_spin_splitting_coefficient_α_eV_Å": 0}, "structure": {"cell": {"a": 6.139, "c": 15.001}, "sites": [["Ra", "6c", 0, 0, 0.2501], ["Bi", "3a", 0, 0, 0], ["Nb", "3b", 0, 0, 0.5], ["O", "18f", 0.027, 0.4927, 0.2435]], "relaxed_in": "r²SCAN", "starting_structure": "a guess, made by putting other elements into another crystal's structure, with its cell estimated from like compounds, by learned potentials and a fit to DFT's volumes"}, "ground_state": {"method": "r²SCAN", "program": "dft", "energy_above_hull_meV_per_atom": 0, "magnetic_order": "none"}, "notes_on_the_results": {"notes": ["Without the coupling, the conduction edge at the zone-boundary point k = (0.5, 0, 0.5) has three levels within 437 meV. With it, the second pair of levels there lies 614 meV higher than the first, and the third 853 meV higher. The closest fit to one threefold level has a split-off energy of 669 meV. That doesn't count as a value, since levels so far apart may be unrelated, and fit by chance.", "Without the coupling, the valence edge isn't a threefold level that lies clear of the other bands, so it gets no split-off energy.", "The remaining notes are on the crystal's structure and ground state.", "Without spin–orbit coupling, a wide gap in r²SCAN of an oxide of Bi is typically within about 10% of the measured edge of absorption."]}, "run_times": {"this_property": ["r²SCAN+SOC single point with band energies (10 atoms, 4×4×4 k-mesh, with a search for the band edges over many further k-points): 2.7 min on 16 vCPUs (Intel Xeon)."]}}